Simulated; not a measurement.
{"formula": "Rh4ZnGa3", "space_group": "Pmmm", "property": "orbital make-up of the electronic states", "method": {"name": "r²SCAN, with Löwdin's projections of the states", "program": "our DFT code", "known_error": "In our tests on 61 crystals, our DFT code and VASP agreed within 0.05 eV on a centre and 1 point on a share nine times in ten, but another choice of orbitals often changes a share by 10 to 60% of itself, and typically moves a centre by 0.1 eV, or by 0.3 for an early metal's d and 0.7 for a metal's p."}, "notes": ["Our DFT code projects the states on free atoms' orbitals, made orthogonal by Löwdin's method, and our own script averages over energy, so counts and shares are approximate.", "A shell's centre is the mean energy of the middle 80% of its filled states, over all its element's atoms, and its marks are the means around their 10% and 90% points. Its count includes its share of the bonds, so a formally empty shell has one too.", "In our tests against measurement (in arXiv:1505.05245 and arXiv:2007.11150), r²SCAN put the d states of Zn and Cd 1.6 to 3.2 eV too high.", "Energies are from the Fermi level, and states are counted down to −12 eV, or −17 for Zn 3d, Ga 4s and Ga 4p. A shell may have gaps between its marks, so its centre is a mean and needn't be a level. Weight in a distant band can pull a mark far out, and the centre too.", "Densities of states are of both spins, and are converged to about 5%, except beside narrow peaks and in dips. Those at the Fermi level are averaged over about 0.1 eV, so beside a steep edge they take in its tail.", "The rest of the states lies in shells that aren't named, such as most elements' outer s, or in no orbital, as between the atoms. Most metals' empty p shells aren't projected on, so their neighbours' counts and shares take in part of that weight."], "structure": {"cell": {"a": 2.994, "b": 4.237, "c": 8.466}, "sites": [["Rh", "1a", 0, 0, 0], ["Rh", "1c", 0, 0, 0.5], ["Rh", "2r", 0, 0.5, 0.2559], ["Zn", "1f", 0.5, 0.5, 0], ["Ga", "1h", 0.5, 0.5, 0.5], ["Ga", "2s", 0.5, 0, 0.2449]], "relaxed_in": "r²SCAN", "starting_structure": "a calculated one from the Alexandria database"}, "values": {"filled_shells": {"Rh 4d": {"electrons_per_atom": 8.5, "centre_eV": -2.83, "lower_mark_eV": -5.4, "upper_mark_eV": -1.2}, "Zn 3d": {"electrons_per_atom": 10.0, "centre_eV": -7.33, "lower_mark_eV": -7.7, "upper_mark_eV": -6.4}, "Ga 4s": {"electrons_per_atom": 1.0, "centre_eV": -7.96, "lower_mark_eV": -10.0, "upper_mark_eV": -4.6}, "Ga 4p": {"electrons_per_atom": 2.1, "centre_eV": -4.58, "lower_mark_eV": -8.3, "upper_mark_eV": -1.6}}, "states_at_the_fermi_level_per_eV_per_atom": 0.18, "mean_states_per_eV_per_atom_in_ranges_from_the_fermi_level": {"−1.5 to 0 eV": 0.53, "−0.3 to 0 eV": 0.2, "0 to 0.3 eV": 0.15, "0 to 1.5 eV": 0.39}, "shares_at_the_fermi_level_percent": {"Rh 4d": 69, "Ga 4p": 19, "Ga 4s": 3, "Zn 3d": 1, "the rest": 9}, "states_at_the_fermi_level_per_eV_per_atom_of_its_element": {"Rh 4d": 0.24, "Zn 3d": 0.009, "Ga 4s": 0.013, "Ga 4p": 0.089}}, "ground_state": {"method": "r²SCAN", "program": "our DFT code", "energy_above_hull_meV_per_atom": 8, "magnetic_order": "none"}, "notes_on_the_results": {"notes": ["Within 1.5 eV of the Fermi level the density of states, per eV and atom and averaged over about 0.1 eV, is highest (1.39) at the lower end of that range. Within 1.5 eV of the Fermi level it is lowest (0.15) at +0.10 eV.", "The remaining notes are on the crystal's structure and ground state.", "The crystal lies 8 meV per atom above another structure of this formula, one built by analogy with a form of Mg₃Rh₄Zn, in space group R-3m."]}, "run_times": {"this_property": ["Our DFT code, r²SCAN single point with density of states (8 atoms, 540 k-points, 2,816-point k-mesh for the density of states): 25 s on 16 vCPUs (AMD EPYC)."]}}